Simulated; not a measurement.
{"subject": "A step of wet etching: the Si–N bond of Si(OH)₃–NHSiH₃, attacked in water by H₃O⁺ (hydrolysis), with 1 further water molecule", "context": "The cluster is a free molecule that stands for one site of silicon nitride, with no lattice to hold it. The etchant is met in acid baths. Clusters and etchants are crossed systematically, so this needn't be a workable etch, and one step's rate isn't a film's etch rate.", "cluster_smiles": "O[Si:1](O)(O)[NH:2][SiH3]", "etchant_smiles": "[OH3+:3]", "numbered_atoms": "1 is the centre, 2 leaves it, and 3 or an atom like it attacks. Protons on N, O, S and halogens are free to move, so the names are of the starting forms.", "total_charge": 1, "method": {"search": "A learned potential (OrbMol-v2), with a correction for the solvent that we fitted to DFT, searched at random for the complexes, intermediates and saddles, with protons passing directly or by way of the other molecules. It kept only paths on which the named etchant breaks the named bond, though a water may bind the centre too, and which leave the cluster's other bonds whole. So an attack by another of the molecules, on another bond or on a capping group may be faster. Most of that search ran on a quicker network that we taught to copy the potential, which then refined the lowest. All structures are closed shells, so no path by way of radicals, or of the solid's own electrons and holes, was searched.", "structures_and_vibrations": "B3LYP-D4 in PySCF, in a C-PCM continuum of water with SMD's radii (but at least 2 Å for metals), then converged the lowest candidates, followed each saddle downhill to both its ends by relaxations in short steps, and gave the vibrations, by differences of its forces. Its basis is def2-SVP on H to F, and def2-TZVP on heavier atoms without the main groups' f functions, with diffuse functions on N, chalcogens and halogens. Every structure, vibration and energy here is from DFT or beyond. ", "energies": "Final energies are single points by PySCF, in the def2-TZVPD basis with density fitting, in SMD's continuum of water at 25 °C, with SMD18's radii for Br and I and at least 2 Å for each metal. Elements past Kr have def2's scalar-relativistic core potentials, and there is no other relativity, no spin–orbit coupling and no counterpoise correction. The second continuum is C-PCM, with 1.2 times the van der Waals radii (1.32 Å for H, and at least 2.4 Å for metals) and no surface tensions. The values in a vacuum are on the same structures. There most ions with two or more negative charges don't bind their last electrons, which only the basis holds in. CCSD(T) is a composite estimate of its basis limit in a vacuum, with ωB97M-V's solvation energy added: Hartree–Fock in quadruple zeta, MP2's correlation extrapolated from triple and quadruple zeta (both by PySCF), and Psi4's DLPNO-CCSD(T) less its local MP2 in triple zeta, with its normal cut-offs, but for a tight one on pairs and looser ones on triples. The bases are jun-cc-pV(n+d)Z for H, B to F and Al to Cl, cc-pwCVnZ for the d block, and aug-cc-pwCVnZ less its highest diffuse shell for the heavier p block, with core potentials from Cu on. The d block's outer cores and the heavier p block's d shells are correlated, and other cores are frozen. On 14 small reactions of ours, the local approximation was 0.014 eV (0.6% of their mean size) from canonical CCSD(T) on average, and at most 0.04 eV (3%), and bound every complex a little too weakly.", "charges_and_bond_orders": "Charges, Wiberg's bond orders (both in intrinsic atomic orbitals) and frontier levels are ωB97M-V's in SMD. Atoms are numbered by their lines in that point's own structure, and angles are in degrees.", "free_energies": "A free energy adds to each method's energy the zero-point and thermal terms of a rigid rotor and harmonic oscillator, with Grimme's free-rotor entropy for soft modes, at 1 mol/L. Each state is the lowest arrangement that was found for it, with no symmetry number or entropy of conformers, so values are for one bond. Changes of conformer and of hydrogen bonds, the moves of protons away from an intermediate's centre or within the reactants' and products' complexes, and a metal's uptake of water are all taken to be fast.", "barriers_and_rates": "The barrier is the largest rise in free energy along the path, from the separate reactants, their complex, or any intermediate that is reached before that rise's top. B3LYP-D4, with estimated thermal terms, judges which minima off the path are so reached. But where such a minimum seemed deep enough to raise the barrier, and its way in lay within about 30 kJ/mol of that top, ωB97M-V at 25 °C settles it for all methods. Every method's barrier is along the path that is lowest by ωB97M-V, which needn't be its own lowest. Rates are Eyring's, with no tunnelling or recrossing. The continuum is that of pure water at 25 °C at every temperature, which is a rough stand-in for a hot or concentrated bath, and its own entropy is counted in the energy. Bringing molecules together costs a gas's entropy here, so a barrier from the separate reactants probably grows too fast with temperature, by roughly 15 kJ/mol in 100 K, and these rates give no reliable activation energy."}, "known_errors": "These calculations missed their check against measurements, in every method. On 31 measured rates of molecules in water, ωB97M-V's barriers are 13 kJ/mol (17%) off on average, which is over a hundredfold in rate. It orders 49 of 53 clearly different pairs of molecules' rates rightly, but its differences are about as far off as the measured ones are large. Against 19 etch rates of Si, Ge and their compounds, each taken as one site's barrier, it's 27 kJ/mol (30%) off, and orders only 16 of 21 clear pairs rightly, so it doesn't predict selectivities. Its 22 activation energies are 30 kJ/mol (51%) too low on average. No molecule tested an oxidation, fluoride's attack on Si, or any bond of Si or Ge but Si–O, and nothing tested HfO₂, ZrO₂, a low-k film or any III–V compound but AlN. For Si–N bonds, ωB97M-V's barriers are 38 kJ/mol (40%) too low on average against six etch rates of silicon nitride, and they wrongly make it faster than silica in dilute HF. The continuum alone hydrates a small ion too weakly, so with few waters the separate reactants lie too high, by tens of kJ/mol where there are none, and the levels above them are too low. The barrier can still be much higher, with so little water to carry a proton or hydrate the group that leaves. Water's own path also runs in such a bath, so a barrier above water's doesn't mean that this etchant slows the step. In our own tests, three new searches in place of the one, with an earlier and less thorough way of following them up, moved 102 barriers by 4 kJ/mol (6%) on average, 13 of them by over 10, and by at most 26. Converging and vibrating the structures again in a triple-zeta basis on every atom moved 21 smaller cases' barriers by 1.2 kJ/mol (1.4%) on average, and by at most 4. The forces leave out the grid's response. Adding it, on a finer grid, moved 34 structures' free energies by 0.3 kJ/mol on average (0.4% of a typical barrier), and by at most 3.", "separate_reactants": {"about": "The zero of every level is the cluster alone at 1 mol/L, and the etchant together with its waters at 1 mol/L, each in the continuum.", "cluster": {"centre": "Si2", "centre's_charge": 1.91, "centre's_neighbours": [{"atoms": "Si2–N5", "group": "NH(Si), which leaves", "length_ang": 1.702, "bond_order": 0.78, "charge": -1.22, "hydrogen_bonds_accepted": 0}, {"atoms": "Si2–O1", "group": "OH", "length_ang": 1.643, "bond_order": 0.74, "charge": -0.91, "hydrogen_bonds_accepted": 0, "angle_from_the_leaving_atom": 114}, {"atoms": "Si2–O3", "group": "OH", "length_ang": 1.643, "bond_order": 0.74, "charge": -0.91, "hydrogen_bonds_accepted": 0, "angle_from_the_leaving_atom": 103}, {"atoms": "Si2–O4", "group": "OH", "length_ang": 1.643, "bond_order": 0.74, "charge": -0.91, "hydrogen_bonds_accepted": 0, "angle_from_the_leaving_atom": 115}], "highest_filled_eV": -9.897, "lowest_empty_eV": 0.642}, "etchant_with_its_waters": {"molecules": "H₃O⁺ + H₂O", "highest_filled_eV": -13.067}}, "mechanism": "associative: the centre takes a new group, and the bond breaks afterwards", "lowest_path_found": [{"point": "the reactants' complex", "molecules": "Si₂H₈NO₃⁺ + 2 H₂O", "free_energy_at_25_C_kJ_per_mol": {"ωB97M-V": 9.5, "PBE0-D3(BJ)": 5.7, "r²SCAN-D4": 9.4, "LC-ωPBE-D3(BJ)": 9.4, "CCSD(T)": 6.8, "ωB97M-V in C-PCM": -4.1}, "energy_without_thermal_terms_by_ωB97M-V_kJ_per_mol": -52.6, "centre": "Si2", "centre's_charge": 1.94, "centre's_neighbours": [{"atoms": "Si2–N5", "group": "NH₂(Si), which leaves", "length_ang": 1.85, "bond_order": 0.52, "charge": -0.96, "hydrogen_bonds_accepted": 0}, {"atoms": "Si2–O1", "group": "OH", "length_ang": 1.605, "bond_order": 0.82, "charge": -0.93, "hydrogen_bonds_accepted": 0, "angle_from_the_leaving_atom": 104}, {"atoms": "Si2–O3", "group": "OH", "length_ang": 1.617, "bond_order": 0.8, "charge": -0.9, "hydrogen_bonds_accepted": 0, "angle_from_the_leaving_atom": 106}, {"atoms": "Si2–O4", "group": "OH", "length_ang": 1.605, "bond_order": 0.82, "charge": -0.92, "hydrogen_bonds_accepted": 0, "angle_from_the_leaving_atom": 106}]}, {"point": "saddle 1", "what": "Between the two ends of its descents, Si2–O7 forms.", "unstable_mode_per_cm": "103i", "that_mode_mostly_changes": ["Si2–O7"], "free_energy_at_25_C_kJ_per_mol": {"ωB97M-V": 15.3, "PBE0-D3(BJ)": 21.0, "r²SCAN-D4": 21.5, "LC-ωPBE-D3(BJ)": 19.7, "CCSD(T)": 14.8, "ωB97M-V in C-PCM": -0.1}, "energy_without_thermal_terms_by_ωB97M-V_kJ_per_mol": -51.5, "centre": "Si2", "centre's_charge": 1.89, "centre's_neighbours": [{"atoms": "Si2–N5", "group": "NH₂(Si), which leaves", "length_ang": 1.864, "bond_order": 0.52, "charge": -0.94, "hydrogen_bonds_accepted": 0}, {"atoms": "Si2–O1", "group": "OH", "length_ang": 1.632, "bond_order": 0.77, "charge": -0.9, "hydrogen_bonds_accepted": 0, "angle_from_the_leaving_atom": 96}, {"atoms": "Si2–O3", "group": "OH", "length_ang": 1.632, "bond_order": 0.77, "charge": -0.9, "hydrogen_bonds_accepted": 0, "angle_from_the_leaving_atom": 95}, {"atoms": "Si2–O4", "group": "OH", "length_ang": 1.62, "bond_order": 0.79, "charge": -0.91, "hydrogen_bonds_accepted": 0, "angle_from_the_leaving_atom": 96}, {"atoms": "Si2–O7", "group": "OH₂", "length_ang": 2.384, "bond_order": 0.19, "charge": -0.74, "hydrogen_bonds_accepted": 0, "angle_from_the_leaving_atom": 178}]}, {"point": "intermediate 1", "what": "an adduct", "molecules": "Si₂H₁₀NO₄⁺ + H₂O", "free_energy_at_25_C_kJ_per_mol": {"ωB97M-V": 9.1, "PBE0-D3(BJ)": 14.0, "r²SCAN-D4": 14.2, "LC-ωPBE-D3(BJ)": 11.1, "CCSD(T)": 7.6, "ωB97M-V in C-PCM": -4.3}, "energy_without_thermal_terms_by_ωB97M-V_kJ_per_mol": -62.2, "centre": "Si2", "centre's_charge": 1.88, "centre's_neighbours": [{"atoms": "Si2–N5", "group": "NH₂(Si), which leaves", "length_ang": 1.917, "bond_order": 0.46, "charge": -0.94, "hydrogen_bonds_accepted": 0}, {"atoms": "Si2–O1", "group": "OH", "length_ang": 1.65, "bond_order": 0.73, "charge": -0.9, "hydrogen_bonds_accepted": 0, "angle_from_the_leaving_atom": 90}, {"atoms": "Si2–O3", "group": "OH", "length_ang": 1.648, "bond_order": 0.74, "charge": -0.91, "hydrogen_bonds_accepted": 0, "angle_from_the_leaving_atom": 90}, {"atoms": "Si2–O4", "group": "OH", "length_ang": 1.642, "bond_order": 0.75, "charge": -0.92, "hydrogen_bonds_accepted": 0, "angle_from_the_leaving_atom": 91}, {"atoms": "Si2–O7", "group": "OH₂", "length_ang": 1.974, "bond_order": 0.37, "charge": -0.69, "hydrogen_bonds_accepted": 0, "angle_from_the_leaving_atom": 179}]}, {"point": "saddle 2", "what": "Between the two ends of its descents, Si2–N5 breaks and H16 moves from O7 to O8.", "unstable_mode_per_cm": "192i", "that_mode_mostly_changes": ["O8–H16", "O7–H16"], "free_energy_at_25_C_kJ_per_mol": {"ωB97M-V": 23.8, "PBE0-D3(BJ)": 25.0, "r²SCAN-D4": 21.1, "LC-ωPBE-D3(BJ)": 26.3, "CCSD(T)": 26.6, "ωB97M-V in C-PCM": 15.4}, "energy_without_thermal_terms_by_ωB97M-V_kJ_per_mol": -22.9, "centre": "Si2", "centre's_charge": 1.94, "centre's_neighbours": [{"atoms": "Si2–N5", "group": "NH₂(Si), which leaves", "length_ang": 2.675, "bond_order": 0.14, "charge": -1.0, "hydrogen_bonds_accepted": 0}, {"atoms": "Si2–O1", "group": "OH", "length_ang": 1.629, "bond_order": 0.77, "charge": -0.9, "hydrogen_bonds_accepted": 0, "angle_from_the_leaving_atom": 83}, {"atoms": "Si2–O3", "group": "OH", "length_ang": 1.627, "bond_order": 0.77, "charge": -0.9, "hydrogen_bonds_accepted": 0, "angle_from_the_leaving_atom": 83}, {"atoms": "Si2–O4", "group": "OH", "length_ang": 1.629, "bond_order": 0.77, "charge": -0.9, "hydrogen_bonds_accepted": 0, "angle_from_the_leaving_atom": 82}, {"atoms": "Si2–O7", "group": "OH₂", "length_ang": 1.718, "bond_order": 0.55, "charge": -0.74, "hydrogen_bonds_accepted": 0, "angle_from_the_leaving_atom": 177}], "other_changing_bonds": [{"atoms": "O7–H16", "length_ang": 1.148, "bond_order": 0.46}, {"atoms": "O8–H16", "length_ang": 1.267, "bond_order": 0.36}], "other_imaginary_modes_counted_as_real_per_cm": ["14i"]}, {"point": "the products' complex", "molecules": "SiH₄O₄ + SiH₆N⁺ + H₂O", "free_energy_at_25_C_kJ_per_mol": {"ωB97M-V": -49.8, "PBE0-D3(BJ)": -50.5, "r²SCAN-D4": -48.5, "LC-ωPBE-D3(BJ)": -48.1, "CCSD(T)": -54.3, "ωB97M-V in C-PCM": -66.3}, "energy_without_thermal_terms_by_ωB97M-V_kJ_per_mol": -110.6, "centre": "Si2", "centre's_charge": 1.96, "centre's_neighbours": [{"atoms": "Si2–N5", "group": "NH₃(Si), which leaves", "length_ang": 3.842, "bond_order": 0, "charge": -0.79, "hydrogen_bonds_accepted": 0}, {"atoms": "Si2–O1", "group": "OH", "length_ang": 1.618, "bond_order": 0.78, "charge": -0.93, "hydrogen_bonds_accepted": 0}, {"atoms": "Si2–O3", "group": "OH", "length_ang": 1.647, "bond_order": 0.7, "charge": -0.9, "hydrogen_bonds_accepted": 1}, {"atoms": "Si2–O4", "group": "OH", "length_ang": 1.638, "bond_order": 0.75, "charge": -0.92, "hydrogen_bonds_accepted": 0}, {"atoms": "Si2–O8", "group": "OH", "length_ang": 1.635, "bond_order": 0.75, "charge": -0.91, "hydrogen_bonds_accepted": 0}]}], "barrier": {"at_25_C_kJ_per_mol": {"ωB97M-V": 23.8, "PBE0-D3(BJ)": 25.0, "r²SCAN-D4": 21.5, "LC-ωPBE-D3(BJ)": 26.3, "CCSD(T)": 26.6, "ωB97M-V in C-PCM": 19.7}, "range_over_the_methods_kJ_per_mol": 6.9, "that_range_as_percent_of_ωB97M-V's_barrier": 29, "by_ωB97M-V_it_runs": "from the separate reactants to saddle 2", "its_parts_by_ωB97M-V_kJ_per_mol": {"energy_in_a_vacuum": -109.8, "the_continuum": 86.9, "zero_point_energy": 5.7, "thermal_enthalpy": 0.9, "minus_T_times_entropy": 40.1}, "the_same_rise_by_the_structures'_B3LYP-D4_kJ_per_mol": 33.2}, "rates": [{"celsius": 25, "barrier_by_ωB97M-V_kJ_per_mol": 23.8, "log10_of_the_rate_per_second_with_1_mol_per_L_of_etchant": {"ωB97M-V": 8.6, "PBE0-D3(BJ)": 8.4, "r²SCAN-D4": 9.0, "LC-ωPBE-D3(BJ)": 8.2, "CCSD(T)": 8.1, "ωB97M-V in C-PCM": 9.3}, "log10_of_the_dilute_rate_constant_from_the_separate_reactants_by_ωB97M-V_L_per_mol_s": 8.6}, {"celsius": 80, "barrier_by_ωB97M-V_kJ_per_mol": 31.7, "log10_of_the_rate_per_second_with_1_mol_per_L_of_etchant": {"ωB97M-V": 8.2, "PBE0-D3(BJ)": 8.0, "r²SCAN-D4": 8.4, "LC-ωPBE-D3(BJ)": 7.8, "CCSD(T)": 7.8, "ωB97M-V in C-PCM": 9.4}}, {"celsius": 160, "barrier_by_ωB97M-V_kJ_per_mol": 43.3, "log10_of_the_rate_per_second_with_1_mol_per_L_of_etchant": {"ωB97M-V": 7.7, "PBE0-D3(BJ)": 7.6, "r²SCAN-D4": 7.7, "LC-ωPBE-D3(BJ)": 7.4, "CCSD(T)": 7.4, "ωB97M-V in C-PCM": 8.7}}], "net_reaction": {"about": "That bond's reaction with the neutral reagent, between separate molecules in the continuum with no explicit water, each at 1 mol/L but for water, which is pure. Against eight measured equilibria, ωB97M-V's net reactions are 28 kJ/mol (109%) too favourable for the four in which HF replaces a borate's OH, and 6 (47%) off on average for the rest.", "smiles": "O + O[Si](O)(O)N[SiH3] >> N[SiH3] + O[Si](O)(O)O", "free_energy_at_25_C_kJ_per_mol": {"ωB97M-V": -37.4, "PBE0-D3(BJ)": -35.2, "r²SCAN-D4": -40.4, "LC-ωPBE-D3(BJ)": -33.6, "CCSD(T)": -36.3, "ωB97M-V in C-PCM": -41.5}, "energy_without_thermal_terms_by_ωB97M-V_kJ_per_mol": -22.4}, "other_saddles_or_held_points": {"about": "These are the structures' own B3LYP-D4 energies, with no thermal terms, above the reactants' complex. None is on the paths above.", "list": [{"between": ["the products' complex", "an adduct"], "is_a_saddle": true, "energy_kJ_per_mol": 57.1, "changing_bonds_ang": ["Si–N 2.43"]}]}, "starts_in_the_search": 10174, "series": ["Si–NHSiH₃, with NH₂ or OH on the centre, in which what changes is the number of OH groups on the centre", "Si–NHSiH₃, with OH or F on the centre, in which what changes is the number of F groups on the centre", "Si(OH)–NHSiH₃, with OH or NHSiH₃ on the centre, in which what changes is the number of NHSiH₃ groups on the centre", "Si(OH)₃ bound to N, in which what changes is the group that leaves", "Si(OH)₃ bound to SiH₃ through a bridge, in which what changes is the bridge", "Si(OH)₃–NHSiH₃ with each etchant"], "structures_ang": {"the separate cluster": ["O 0.000 -0.064 -2.437", "Si -0.489 0.270 -0.905", "O 0.130 1.678 -0.326", "O -2.114 0.338 -1.137", "N 0.019 -0.865 0.258", "Si 0.918 -0.615 1.723", "H 0.947 -0.204 -2.588", "H -0.049 2.507 -0.793", "H -2.675 0.465 -0.358", "H -0.240 -1.836 0.075", "H 2.266 -0.049 1.460", "H 1.068 -1.937 2.377", "H 0.219 0.311 2.650"], "the reactants' complex": ["O -0.369 1.656 0.065", "Si -0.869 0.511 1.072", "O -1.847 1.021 2.255", "O -1.527 -0.806 0.431", "N 0.679 -0.055 1.910", "Si 2.156 -0.319 0.826", "O -0.893 -1.528 -2.058", "O -0.062 1.098 -2.461", "H -0.264 1.495 -0.929", "H -1.664 1.832 2.754", "H -1.300 -1.114 -0.490", "H 0.932 0.616 2.653", "H 2.707 1.023 0.580", "H 1.629 -0.967 -0.388", "H 3.064 -1.189 1.595", "H -0.191 -2.197 -2.119", "H -1.629 -1.879 -2.585", "H 0.472 -0.927 2.424", "H -0.668 1.571 -3.053", "H -0.356 0.159 -2.482"], "saddle 1": ["O -0.875 0.845 1.965", "Si -0.198 0.567 0.507", "O 0.996 1.556 -0.002", "O -0.344 -0.895 -0.174", "N -1.543 1.390 -0.487", "Si -1.650 0.975 -2.276", "O 1.472 -0.468 1.858", "O 1.601 -2.722 0.302", "H -0.408 0.486 2.736", "H 1.911 1.369 0.253", "H 0.327 -1.611 -0.056", "H -1.448 2.410 -0.379", "H -0.269 0.919 -2.782", "H -2.358 -0.313 -2.358", "H -2.422 2.075 -2.888", "H 1.793 -1.301 1.449", "H 2.260 0.027 2.132", "H -2.451 1.179 -0.046", "H 2.254 -2.889 -0.396", "H 1.353 -3.597 0.642"], "intermediate 1": ["O -0.125 -0.470 1.553", "Si 0.218 -0.641 -0.052", "O 0.818 -2.078 -0.592", "O -0.019 0.609 -1.090", "N -1.571 -1.262 -0.354", "Si -2.916 -0.347 0.466", "O 2.068 -0.014 0.229", "O 2.099 2.437 -0.666", "H 0.521 -0.046 2.135", "H 1.779 -2.153 -0.679", "H 0.622 1.345 -1.126", "H -1.619 -2.250 -0.071", "H -4.127 -0.569 -0.352", "H -2.549 1.079 0.495", "H -3.069 -0.927 1.811", "H -1.729 -1.282 -1.371", "H 2.260 0.949 0.022", "H 2.579 -0.277 1.012", "H 2.783 2.706 -1.300", "H 1.978 3.193 -0.069"], "saddle 2": ["O -1.251 -0.432 -1.218", "Si 0.206 -0.420 -0.492", "O 0.294 -0.377 1.133", "O 1.459 0.181 -1.343", "N -0.354 2.177 -0.184", "Si -1.818 2.573 0.705", "O 0.531 -2.102 -0.616", "O 1.848 -3.390 0.945", "H -1.625 0.385 -1.576", "H 0.416 0.463 1.595", "H 1.526 1.133 -1.503", "H 0.497 2.548 0.252", "H -2.955 1.981 -0.038", "H -1.699 1.961 2.049", "H -2.043 4.034 0.854", "H 1.157 -2.728 0.116", "H 0.358 -2.578 -1.445", "H -0.360 2.535 -1.144", "H 1.288 -4.026 1.425", "H 2.525 -3.918 0.486"], "the products' complex": ["O -1.360 -0.906 0.635", "Si -1.133 0.304 1.686", "O 0.292 1.037 1.308", "O -2.249 1.502 1.633", "N 1.366 0.410 -1.230", "Si 2.414 -1.062 -0.933", "O -1.231 -0.427 -2.043", "O -1.112 -0.447 3.138", "H -1.373 -0.734 -0.339", "H 0.517 1.888 1.715", "H -3.155 1.318 1.924", "H 1.835 1.142 -1.780", "H 2.752 -1.593 -2.266", "H 3.590 -0.572 -0.193", "H 1.573 -1.977 -0.143", "H 1.063 0.835 -0.324", "H -1.855 0.231 -2.391", "H -1.331 -1.204 -2.617", "H 0.477 0.163 -1.723", "H -1.081 0.091 3.944"]}, "run_times": ["search by a learned potential (OrbMol-v2) plus a model of solvation, 2 runs (13 to 20 atoms): 157 to 1,217 s each on 16 vCPUs (AMD EPYC, Intel Xeon).", "convergence of saddles, with the descents to their ends, by B3LYP-D4 in C-PCM water, in PySCF, 4 runs (20 atoms): 284 to 1,616 s each on 8 vCPUs (AMD EPYC).", "relaxation of the lowest candidates by B3LYP-D4 in C-PCM water, in PySCF, 3 runs (20 atoms): 182 to 285 s each on 8 vCPUs (AMD EPYC).", "vibrations by B3LYP-D4 in C-PCM water, in PySCF, 5 runs (20 atoms): 299 to 373 s each on 16 vCPUs (AMD EPYC, Intel Xeon).", "def2-TZVPD single points in PySCF, in four functionals in SMD water, and in ωB97M-V also in C-PCM and a vacuum, 11 runs (3 to 20 atoms): 18 to 399 s each on 4 vCPUs (AMD EPYC, Intel Xeon).", "relaxation of the lowest candidates by B3LYP-D4 in C-PCM water, in PySCF, 5 runs (3 to 13 atoms): 15 to 172 s each on 4 vCPUs (AMD EPYC).", "vibrations by B3LYP-D4 in C-PCM water, in PySCF, 5 runs (3 to 13 atoms): 7 to 272 s each on 4 vCPUs (AMD EPYC).", "search by a learned potential (OrbMol-v2) plus a model of solvation, 4 runs (3 to 9 atoms): 10 to 208 s each on 4 vCPUs (AMD EPYC)."]}